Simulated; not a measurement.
{"formula": "Pr2Ni2I", "space_group": "Cmcm", "property": "magnetic moments under pressure", "method": {"name": "r²SCAN+rVV10, from cells of slightly less and more volume with the shape and atoms relaxed, at 0 K", "program": "our DFT code", "known_error": "In our tests of r²SCAN on three strongly magnetic metals, the net moment's fall with pressure was within 12% of the measured one in two of them, but three times too small in YFe₂, and in 29 crystals whose d ln m/d ln V was 1 or more, another meta-GGA found no magnetic order in half, and typically differed by a factor of two in the rest; none of those tests used our PAW files with 4f in the core."}, "notes": ["The values leave out spin–orbit coupling.", "The remaining notes are on the crystal's structure and ground state.", "Pr is calculated as trivalent, with its 4f electrons held in the core, so their moment and levels are left out. Its PAW file is pslibrary's, regenerated with an added f projector that was set by agreement with VASP."], "caution": "Some of these results are doubtful; see the notes after them.", "values": {"log_moment_slope_with_log_volume": null, "hydrostatic_bulk_modulus_GPa": 57.4}, "structure": {"cell": {"a": 4.058, "b": 7.037, "c": 17.431}, "sites": [["Pr", "8f", 0, 0.0212, 0.1054], ["Ni", "8f", 0, 0.3335, 0.5004], ["I", "4c", 0, 0.3509, 0.25]], "relaxed_in": "r²SCAN+rVV10", "starting_structure": "a calculated one from the Materials Project"}, "ground_state": {"method": "r²SCAN+rVV10", "program": "our DFT code", "energy_above_hull_meV_per_atom": 0, "magnetic_order_without_4f_moments": "ferromagnetic", "kind_of_order_is_decided_in_this_method": false}, "notes_on_the_results": {"notes": ["With 2% less and more volume (steps of 0.02 in ln V), and the shape and atoms relaxed, in the same magnetic order, the pressure changes by +1.22 and −1.08 GPa, which is a bulk modulus of 57.4 GPa. Each 1% of volume changes a by 0.29%, b by 0.37% and c by 0.34%.", "The integral of the spin density's size, which is 0.15 μB per atom, changes by −2.08% when squeezed and by +1.13% when stretched. Those make no single slope, as where the spin state changes. The squeezed side alone gives a d ln m/d ln V of 1.04 and the stretched side 0.56, and neither counts as a result.", "Its elastic constants didn't settle whether the structure is mechanically stable, and these results are for it with its symmetry kept.", "The remaining notes are on the crystal's structure and ground state.", "The crystal's relaxation began in space group P6_3/mmc with 10 atoms in the primitive cell, and didn't keep that symmetry.", "The magnetic order is undecided, since the lowest states are too close to rank with confidence. DFT often gives a metal weak moments, outside its 4f shells, that the real one lacks, so this one's may not be real."]}, "run_times": {"this_property": ["Our DFT code, r²SCAN+rVV10 relaxation in a fixed cell, 8 runs (20 atoms, 180 k-points, spin-polarised): from 75 s (1 step) to 3.2 min (4 steps) on 16 vCPUs (AMD EPYC), summing to 19 min."]}}